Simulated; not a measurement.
{"formula": "Sr2Pt3Al8", "space_group": "P4_2/nmc", "property": "orbital make-up of the electronic states", "method": {"name": "r²SCAN, with Löwdin's projections of the states", "program": "our DFT code", "known_error": "In our tests on 61 crystals, our DFT code and VASP agreed within 0.05 eV on a centre and 1 point on a share nine times in ten, but another choice of orbitals often changes a share by 10 to 60% of itself, and typically moves a centre by 0.1 eV, or by 0.3 for an early metal's d and 0.7 for a metal's p."}, "notes": ["Our DFT code projects the states on free atoms' orbitals, made orthogonal by Löwdin's method, and our own script averages over energy, so counts and shares are approximate.", "A shell's centre is the mean energy of the middle 80% of its filled states, over all its element's atoms, and its marks are the means around their 10% and 90% points. Its count includes its share of the bonds, so a formally empty shell has one too.", "Energies are from the Fermi level, and states are counted down to −12 eV, or −17 for Al 3p. A shell may have gaps between its marks, so its centre is a mean and needn't be a level. Weight in a distant band can pull a mark far out, and the centre too.", "Densities of states are of both spins, and are converged to about 5%, except beside narrow peaks and in dips. Those at the Fermi level are averaged over about 0.1 eV, so beside a steep edge they take in its tail.", "The rest of the states lies in shells that aren't named, such as most elements' outer s, or in no orbital, as between the atoms. Most metals' empty p shells aren't projected on, so their neighbours' counts and shares take in part of that weight.", "The empty d shell of Sr is projected on for the shares, and not for the counts.", "The d shell of Sr is wide enough to take in part of the neighbours' states, so its weight at the Fermi level can be too high.", "These states are calculated without spin–orbit coupling, which would split Pt 5d."], "structure": {"origin_choice": 2, "cell": {"a": 10.858, "c": 8.247}, "sites": [["Sr", "8g", 0.25, 0.5458, 0.1133], ["Pt", "4d", 0.25, 0.25, 0.4953], ["Pt", "8f", 0.5441, 0.4559, 0.25], ["Al", "8g", 0.25, 0.11, 0.7501], ["Al", "8g", 0.25, 0.626, 0.6342], ["Al", "16h", 0.0419, 0.1212, 0.9656]], "relaxed_in": "r²SCAN", "starting_structure": "a calculated one from the Open Quantum Materials Database"}, "values": {"filled_shells": {"Pt 5d": {"electrons_per_atom": 9.0, "centre_eV": -4.34, "lower_mark_eV": -5.8, "upper_mark_eV": -2.6}, "Al 3p": {"electrons_per_atom": 2.4, "centre_eV": -3.59, "lower_mark_eV": -7.8, "upper_mark_eV": -0.7}}, "states_at_the_fermi_level_per_eV_per_atom": 0.24, "mean_states_per_eV_per_atom_in_ranges_from_the_fermi_level": {"−1.5 to 0 eV": 0.39, "−0.3 to 0 eV": 0.27, "0 to 0.3 eV": 0.16, "0 to 1.5 eV": 0.19}, "shares_at_the_fermi_level_percent": {"Al 3p": 52, "Sr 4d": 19, "Pt 5d": 12, "the rest": 16}, "states_at_the_fermi_level_per_eV_per_atom_of_its_element": {"Sr 4d": 0.3, "Pt 5d": 0.13, "Al 3p": 0.21}}, "ground_state": {"method": "r²SCAN", "program": "our DFT code", "energy_above_hull_meV_per_atom": 0, "magnetic_order": "none"}, "notes_on_the_results": {"notes": ["Within 1.5 eV of the Fermi level the density of states, per eV and atom and averaged over about 0.1 eV, is highest (0.51) at −1.45 eV. Within 1.5 eV of the Fermi level it is lowest (0.14) at +0.80 eV."]}, "run_times": {"this_property": ["Our DFT code, r²SCAN single point with density of states, 2 runs (52 atoms, 80 k-points, 288-point k-mesh for the density of states): 3.5 to 5.4 min each on 16 vCPUs (Intel Xeon).", "Of these, the runs added for the analysis of the shells (methods run: r²SCAN) used 55 vCPU-minutes.", "Of these, the runs added for the analysis of the Fermi level (methods run: r²SCAN) used 86 vCPU-minutes.", "A calculation may also rest on runs that weren't added for it."]}}